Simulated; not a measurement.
{"formula": "MgS", "space_group": "Fm-3m", "property": "the optical frequencies, with the atoms that move in each", "method": {"name": "lattice dynamics at Γ, starting from the crystal as relaxed in PBE+D3", "program": "our DFT code", "run_in": "PBE+D3", "as_run": ["Our DFT code calculated the vibrations at Γ by perturbation theory in PBE+D3, for the relaxed crystal."], "in_general": "The harmonic frequencies at the zone centre of the primitive cell are calculated in the ground state's own method and magnetic order, for a metal or an insulator. They leave out the longitudinal shift, anharmonicity and the rest of the zone, so they can't show that a crystal is stable. Against 15 or more crystals' measurements, r²SCAN's and HSE06's highest frequency was typically 2 or 3% off, more if soft. Our DFT code gives the force constants, or VASP the forces on displaced atoms, from which our own scripts take them. The scripts impose the crystal's symmetry and the acoustic sum rule, and find the modes."}, "notes": ["Our DFT code calculated the vibrations at Γ by perturbation theory in PBE+D3, for the relaxed crystal."], "values": {"lowest_optical_vibration_at_Γ_in_cm⁻¹": 253, "highest_vibration_at_Γ_without_the_longitudinal_shift_in_cm⁻¹": 253}, "structure": {"cell": {"a": 5.155}, "sites": [["Mg", "4a", 0, 0, 0], ["S", "4b", 0.5, 0.5, 0.5]], "relaxed_in": "PBE+D3", "starting_structure": "a measured one from the Crystallography Open Database"}, "notes_on_the_results": {"notes": ["Optical vibrations at Γ in cm⁻¹: 253 (×3). Its kinetic energy is 57% Mg and 43% S. In a polar crystal these are the transverse frequencies.", "Each element's frequency in cm⁻¹, if one of its atoms moved in every primitive cell, all in step, with the other atoms held, as a root mean square over sites and directions: Mg 191 and S 166. That leaves out the forces between an atom and its own copies, the nearest 3.6 Å away, so an atom that moved alone could be far faster. The root mean square of all the frequencies at Γ, with the three acoustic ones as zero, is 179 cm⁻¹."]}, "run_times": {"this_calculation": ["Our DFT code, PBE+D3 DFPT Γ-point phonons with their ground state (2 atoms, 7×7×7 k-mesh): 2 s on 4 vCPUs (Intel Xeon)."]}}